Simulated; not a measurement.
{"film": "amorphous In–Zn oxide (In:Zn = 1:1)", "defect": "an added H₂ molecule", "series": "H₂ molecules in amorphous In–Zn oxide (In:Zn = 1:1), from site to site", "method": "Plane-wave PAW DFT in our DFT code, at the one k-point (¼, ¼, ¼) and at the film's own fixed lattice. r²SCAN found the structures, with the middle of a smooth cutoff at 330 eV in the searches and then at 540 eV. HSE06, DD-PBE0 and HISS are single points at those structures, at 510 eV. DD-PBE0 has 1/ε∞ = 0.248 of exact exchange, by the film's calculated ε∞, and HISS is a double range-separated hybrid. An even number of electrons was relaxed without spin, and then tested for a lower magnetic state in r²SCAN, but in the hybrids only at saddles with a narrow gap. \"HSE06, relaxed\" is no single point, but has each structure converged again in HSE06. At each charge DFT relaxed starting structures about the site, and for a full shell that stayed there a learned potential proposed more. The lowest form at the site was taken, which needn't be the lowest in the cell. Where hops were searched, it then settled, step by step, into any lower minimum that it reaches with its electrons kept, either over less than 0.2 eV or, if that minimum is no hop away, by a way no higher than its lowest hop. Values are for the settled form unless they say otherwise. Only intact H₂ was searched, and a split pair may lie lower. Its turning is treated as a harmonic vibration, which is crude in a wide void. A formation energy has the Fermi level at the conduction edge, counts O from ½O₂ and H from ½H₂ at rest, and has Kumagai and Oba's correction for a charge's images. A level (q/q′) is the Fermi level at which those charges tie. Levels are counted from the same method's conduction edge in the perfect cell, with its atoms at rest, so a negative one is in the gap and a positive one in the band. That edge is at Γ, from a 2×2×2 mesh. Electrons that spread over more than a quarter of the atoms are the band's, and give no value. Atoms' shares and charges, lengths and harmonic wavenumbers are r²SCAN's. A free energy adds the ideal gas and three modes for each atom that comes or goes, and no other change in the film's vibrations or edges. To see whether the glass itself had relaxed, each full shell's form was undone, with any missing O put back in the best of up to 25 holes. A form one hop away wasn't, and may include such a gain. It's the end of one of the lowest few hops, and others may end lower. In, Ga and Zn count as bonded to O within 2.65, 2.35 and 2.5 Å, and to H within 2.45, 2.2 and 2.25. A bond to O is broken or made if it passes that by 0.15 Å on both sides. Coordinates are in Å from the O, the vacant site, the H or the middle of two H.", "film's_making": "The film is modelled by 7 cubic, periodic and stoichiometric cells of 162 atoms, with no surface and no hydrogen of their own. A learned potential cooled each from a melt, at 10 K/ps from 1,900 to 700 K, at no pressure. 5 more of this film's cells were dropped for beginning to crystallise. r²SCAN relaxed the cells to zero pressure, though a cube keeps a shear stress of about 1 GPa, and aged them: it put a vacancy (neutral, and +2) or a proton at each O, or a hydride beside each metal atom, relaxed, undid that and relaxed again, and kept any form that was over 0.04 eV lower with no O–O or metal–metal bond. A wider search can still find lower ones. A sputtered or ALD film isn't made so, and its structure may differ.", "known_errors": "At 34 sites r²SCAN's search was repeated with twice the effort and another seed. Of their 60 forms, 49 kept their energy within 0.05 eV. Seven came out lower, by up to 0.4 eV (about 30% of r²SCAN's gap), and four higher, by up to 0.75. Forms in five compositions were relaxed again in cells eight times as large, in r²SCAN at the lower cutoff and with no new search. Some bare vacancies then gave their electrons to the band, and fell by 0.4 to 1.5 eV (30% of r²SCAN's gap or more), so the small cell can hold forms that a film wouldn't. They were all three neutral ones whose filled level lay within 0.3 eV of the conduction edge, three of 13 from there to 0.7, and seven of nine at +1 within 0.6, but none of 13 deeper forms. With electrons kept at the defect, 39 levels moved by 0.05 eV (root mean square; 4% of that gap), and 81 formation energies by 0.06, but 20 others, in which more than five atoms move over 0.5 Å, by 0.18 (15%). At the same structures, 16 r²SCAN levels differed in VASP by 0.04 eV, and 40 formation energies by 0.07 (root mean squares; 3 and 5% of the gap). From each method's conduction edge, 29 levels lay on average 0.57 eV higher in r²SCAN than in the RPA with G₀W₀'s edge, and 0.40 higher in HSE06 (19 and 14% of G₀W₀'s gap). DD-PBE0's and HISS's differed from the RPA's by 2 and 5% of it (root mean squares), though their gaps are 17% wider.", "lab_check": "We found no measured energy of H₂ in such a film, so that is unchecked. In crystalline ZnO, r²SCAN's harmonic H–H stretch was 1.4% under the one that measured lines imply.", "cell": {"atoms": "In36 Zn36 O90", "side_Å": 12.82, "film's_density_g/cm³": 6.32}, "site": "cell 1, site 152, an O that was chosen beside its cell's widest void", "cell's_gap_eV": {"r²SCAN": 1.0, "HSE06": 2.09, "DD-PBE0": 2.76, "HISS": 2.97, "HSE06, relaxed": 2.17}, "charges": [{"charge": "0", "starting_structures": "33, of which 6 went to another place or bonding", "hydrogen_is": "H₂", "hydrogen": [{"nearest_O_Å": 2.152, "other_H_Å": 0.75, "Bader_charge_e": -0.03}, {"nearest_O_Å": 2.265, "other_H_Å": 0.75, "Bader_charge_e": 0.0}], "from_the_chosen_site_Å": 2.46, "film's_change": {"furthest_move": "O by 0.21 Å"}, "atoms_within_3.5_Å_xyz": "H -0.14 0.35 -0.03; H 0.14 -0.35 0.03; O -0.16 2.44 -0.54; O 1.21 -1.84 1.36; O 0.36 -2.20 -1.40; In 1.39 -0.04 2.30; Zn 1.76 1.96 -0.57; O -2.06 -1.80 0.06; In -1.58 -1.28 -1.90; O -1.93 0.88 1.98; O 1.38 0.96 -2.39; O 2.62 1.01 0.87; Zn 1.57 -0.94 -2.32; Zn -1.77 2.26 0.74; O -1.74 0.67 -2.53; In -0.60 -3.01 1.34", "H's_wavenumbers_cm⁻¹": [4241, 675, 559, 472, 404, 358], "formation_energy_eV": {"r²SCAN": 0.22, "HSE06": 0.33, "DD-PBE0": 0.32, "HISS": 0.25, "HSE06, relaxed": 0.33}, "a_lower_form_one_hop_away": {"hop": "from H₂ to one H on metal and a hydroxyl", "barrier_in_r²SCAN_eV": 0.73, "formation_energy_eV": {"r²SCAN": 0.13, "HSE06": 0.22, "DD-PBE0": 0.21, "HISS": 0.26, "HSE06, relaxed": 0.15}}, "to_add_for_a_free_energy_eV": {"for its H, against 0.05 bar of H₂": {"100 °C": 0.63, "250 °C": 0.84, "400 °C": 1.06}}}], "note_on_the_runs": "A run of rough relaxations has up to four, with the time of all and the steps of the longest.", "run_times": ["rough r²SCAN relaxations of a search, in our DFT code, 10 runs (162 to 164 atoms): 54 to 488 s each on 8 vCPUs (AMD EPYC, Intel Xeon).", "relaxations with a learned potential, and not DFT (164 atoms): 5 s on one shared H100.", "r²SCAN relaxation and single point, in our DFT code (164 atoms): 143 s on 8 vCPUs (AMD EPYC).", "single points in HSE06, DD-PBE0, HISS, with the search for lower states, in our DFT code, 2 runs (162 to 164 atoms): 38 to 39 s each on one H200.", "HSE06 relaxation and single point, in our DFT code, 2 runs (162 to 164 atoms): 19 to 20 s each on one H200.", "r²SCAN force constants by finite differences, in our DFT code (164 atoms): 246 s on 8 vCPUs (AMD EPYC).", "the molecule H₂ in each method, in our DFT code (2 atoms): 56 s on one H200.", "rough r²SCAN relaxations of a search, in our DFT code (162 atoms): 13 s on one H200.", "r²SCAN relaxation and single point, in our DFT code (162 atoms): 11 s on one H200.", "single points in r²SCAN, HSE06, DD-PBE0, HISS, with the search for lower states, in our DFT code (162 atoms): 113 s on one H200.", "single points in HSE06, with the search for lower states, in our DFT code (162 atoms): 45 s on one H200."]}